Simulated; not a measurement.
{"formula": "MnSe2O5", "space_group": "C2/c", "property": "infrared spectrum", "method": {"name": "r²SCAN+U (U = 1.7 eV on Mn), from the harmonic vibrations at Γ and the Born charges, with those charges from Berry phases, and with the electronic permittivity in HSE06", "program": "dft", "known_error": "In our tests of r²SCAN on 200 measured infrared and Raman lines of 41 crystals, half of the frequencies were within 1.6% and nine in ten within 7%, soft ones worst, but no intensity was compared with a measurement; none of those tests was on a magnet."}, "notes": ["In our tests HSE06's electronic permittivity was 5% below the measured one in MnO, and 7 to 25% below PBEsol+U's in four oxides.", "By symmetry, the optical modes are 11Ag + 13Bg, seen in Raman spectra alone; and 10Au + 11Bu, seen in infrared spectra alone.", "Only a few kinds of bond are examined in naming a mode's motion, so it may also stretch others.", "The lines are at their harmonic, transverse frequencies. Stability away from Γ wasn't calculated. Intensities are areas, averaged over directions and for a mole of the formula as it's written. A relative one has the largest as 100, and is null where symmetry forbids the line. Brackets give the direction of the field that is absorbed. Only the main shares of the kinetic energy are given.", "The remaining notes are on the crystal's structure and ground state.", "In our tests on oxides of divalent Mn or Ni, the gap in r²SCAN with a U was mostly too narrow, by up to 1.8 eV.", "r²SCAN+U can choose the wrong magnetic order, or give one to a crystal that really has none."], "values": {"infrared_active_lines": 21, "strongest_line_cm-1": 525, "its_intensity_km_per_mol": 1506, "total_intensity_km_per_mol": 4770, "highest_polar_longitudinal_frequency_cm-1": 912, "lines": [{"frequency_cm-1": 44, "symmetry": "Bu (⊥ b)", "relative_intensity": 2, "raman_active": false, "kinetic_energy": "O 76%", "motion": "bends Se₂O₅ groups"}, {"frequency_cm-1": 63, "symmetry": "Bg", "relative_intensity": null, "raman_active": true, "kinetic_energy": "O 63%, Se 36%", "motion": "bends Se₂O₅ groups"}, {"frequency_cm-1": 79, "symmetry": "Bg", "relative_intensity": null, "raman_active": true, "kinetic_energy": "Se 44%, O 35%, Mn 21%", "motion": "shifts Se₂O₅ groups"}, {"frequency_cm-1": 92, "symmetry": "Au (∥ b)", "relative_intensity": 0, "raman_active": false, "kinetic_energy": "O 58%, Se 37%"}, {"frequency_cm-1": 94, "symmetry": "Bu (⊥ b)", "relative_intensity": 0, "raman_active": false, "kinetic_energy": "Se 60%, O 22%, Mn 17%", "motion": "turns Se₂O₅ groups"}, {"frequency_cm-1": 99, "symmetry": "Ag", "relative_intensity": null, "raman_active": true, "kinetic_energy": "Se 52%, Mn 29%, O 19%", "motion": "shifts Se₂O₅ groups"}, {"frequency_cm-1": 107, "symmetry": "Bg", "relative_intensity": null, "raman_active": true, "kinetic_energy": "O 38%, Se 32%, Mn 30%"}, {"frequency_cm-1": 128, "symmetry": "Bg", "relative_intensity": null, "raman_active": true, "kinetic_energy": "Se 49%, O 37%", "motion": "shifts Se₂O₅ groups"}, {"frequency_cm-1": 134, "symmetry": "Au (∥ b)", "relative_intensity": 4, "raman_active": false, "kinetic_energy": "O 50%, Mn 26%, Se 24%", "motion": "bends Se₂O₅ groups"}, {"frequency_cm-1": 137, "symmetry": "Ag", "relative_intensity": null, "raman_active": true, "kinetic_energy": "Se 65%, O 31%", "motion": "turns Se₂O₅ groups"}, {"frequency_cm-1": 143, "symmetry": "Bg", "relative_intensity": null, "raman_active": true, "kinetic_energy": "Se 41%, O 30%, Mn 29%", "motion": "turns Se₂O₅ groups"}, {"frequency_cm-1": 152, "symmetry": "Bu (⊥ b)", "relative_intensity": 4, "raman_active": false, "kinetic_energy": "O 61%, Mn 35%"}, {"frequency_cm-1": 159, "symmetry": "Ag", "relative_intensity": null, "raman_active": true, "kinetic_energy": "O 53%, Se 33%", "motion": "bends Se₂O₅ groups"}, {"frequency_cm-1": 195, "symmetry": "Au (∥ b)", "relative_intensity": 0, "raman_active": false, "kinetic_energy": "Se 53%, O 44%", "motion": "bends Se₂O₅ groups"}, {"frequency_cm-1": 199, "symmetry": "Ag", "relative_intensity": null, "raman_active": true, "kinetic_energy": "O 45%, Mn 34%, Se 21%"}, {"frequency_cm-1": 210, "symmetry": "Bu (⊥ b)", "relative_intensity": 10, "raman_active": false, "kinetic_energy": "Mn 61%, Se 25%"}, {"frequency_cm-1": 226, "symmetry": "Bg", "relative_intensity": null, "raman_active": true, "kinetic_energy": "O 67%, Mn 22%"}, {"frequency_cm-1": 229, "symmetry": "Bg", "relative_intensity": null, "raman_active": true, "kinetic_energy": "Mn 66%, Se 19%, O 16%", "motion": "stretches Mn–O"}, {"frequency_cm-1": 232, "symmetry": "Au (∥ b)", "relative_intensity": 13, "raman_active": false, "kinetic_energy": "O 49%, Mn 42%", "motion": "stretches Mn–O"}, {"frequency_cm-1": 234, "symmetry": "Bu (⊥ b)", "relative_intensity": 0, "raman_active": false, "kinetic_energy": "O 86%", "motion": "bends Se₂O₅ groups"}, {"frequency_cm-1": 242, "symmetry": "Ag", "relative_intensity": null, "raman_active": true, "kinetic_energy": "O 94%", "motion": "bends Se₂O₅ groups"}, {"frequency_cm-1": 248, "symmetry": "Bu (⊥ b)", "relative_intensity": 2, "raman_active": false, "kinetic_energy": "O 62%, Mn 21%, Se 17%", "motion": "stretches Mn–O"}, {"frequency_cm-1": 266, "symmetry": "Bg", "relative_intensity": null, "raman_active": true, "kinetic_energy": "O 81%", "motion": "bends Se₂O₅ groups"}, {"frequency_cm-1": 276, "symmetry": "Ag", "relative_intensity": null, "raman_active": true, "kinetic_energy": "O 54%, Se 30%, Mn 17%", "motion": "bends Se₂O₅ groups"}, {"frequency_cm-1": 288, "symmetry": "Au (∥ b)", "relative_intensity": 2, "raman_active": false, "kinetic_energy": "O 65%, Se 31%", "motion": "bends Se₂O₅ groups"}, {"frequency_cm-1": 323, "symmetry": "Bu (⊥ b)", "relative_intensity": 38, "raman_active": false, "kinetic_energy": "O 79%", "motion": "bends Se₂O₅ groups"}, {"frequency_cm-1": 341, "symmetry": "Bg", "relative_intensity": null, "raman_active": true, "kinetic_energy": "O 84%", "motion": "bends Se₂O₅ groups"}, {"frequency_cm-1": 371, "symmetry": "Au (∥ b)", "relative_intensity": 0, "raman_active": false, "kinetic_energy": "O 68%, Se 31%", "motion": "bends Se₂O₅ groups"}, {"frequency_cm-1": 371, "symmetry": "Ag", "relative_intensity": null, "raman_active": true, "kinetic_energy": "O 70%, Se 29%", "motion": "bends Se₂O₅ groups"}, {"frequency_cm-1": 410, "symmetry": "Bu (⊥ b)", "relative_intensity": 15, "raman_active": false, "kinetic_energy": "O 86%", "motion": "bends Se₂O₅ groups"}, {"frequency_cm-1": 420, "symmetry": "Ag", "relative_intensity": null, "raman_active": true, "kinetic_energy": "O 77%, Se 23%", "motion": "bends Se₂O₅ groups"}, {"frequency_cm-1": 431, "symmetry": "Au (∥ b)", "relative_intensity": 10, "raman_active": false, "kinetic_energy": "O 84%, Se 16%", "motion": "stretches Se–O symmetrically"}, {"frequency_cm-1": 436, "symmetry": "Bg", "relative_intensity": null, "raman_active": true, "kinetic_energy": "O 91%", "motion": "bends Se₂O₅ groups"}, {"frequency_cm-1": 440, "symmetry": "Ag", "relative_intensity": null, "raman_active": true, "kinetic_energy": "O 88%", "motion": "stretches Se–O symmetrically"}, {"frequency_cm-1": 464, "symmetry": "Au (∥ b)", "relative_intensity": 0, "raman_active": false, "kinetic_energy": "O 88%", "motion": "bends Se₂O₅ groups"}, {"frequency_cm-1": 525, "symmetry": "Bu (⊥ b)", "relative_intensity": 100, "raman_active": false, "kinetic_energy": "O 90%", "motion": "stretches Se–O antisymmetrically"}, {"frequency_cm-1": 563, "symmetry": "Bg", "relative_intensity": null, "raman_active": true, "kinetic_energy": "O 88%", "motion": "stretches Se–O antisymmetrically"}, {"frequency_cm-1": 749, "symmetry": "Au (∥ b)", "relative_intensity": 51, "raman_active": false, "kinetic_energy": "O 81%, Se 19%", "motion": "stretches Se–O antisymmetrically"}, {"frequency_cm-1": 749, "symmetry": "Bu (⊥ b)", "relative_intensity": 31, "raman_active": false, "kinetic_energy": "O 81%, Se 19%", "motion": "stretches Se–O antisymmetrically"}, {"frequency_cm-1": 780, "symmetry": "Ag", "relative_intensity": null, "raman_active": true, "kinetic_energy": "O 81%, Se 19%", "motion": "stretches Se–O antisymmetrically"}, {"frequency_cm-1": 786, "symmetry": "Bg", "relative_intensity": null, "raman_active": true, "kinetic_energy": "O 83%, Se 17%", "motion": "stretches Se–O antisymmetrically"}, {"frequency_cm-1": 838, "symmetry": "Bg", "relative_intensity": null, "raman_active": true, "kinetic_energy": "O 88%", "motion": "stretches Se–O"}, {"frequency_cm-1": 842, "symmetry": "Bu (⊥ b)", "relative_intensity": 6, "raman_active": false, "kinetic_energy": "O 88%", "motion": "stretches Se–O"}, {"frequency_cm-1": 858, "symmetry": "Au (∥ b)", "relative_intensity": 28, "raman_active": false, "kinetic_energy": "O 86%", "motion": "stretches Se–O"}, {"frequency_cm-1": 860, "symmetry": "Ag", "relative_intensity": null, "raman_active": true, "kinetic_energy": "O 88%", "motion": "stretches Se–O symmetrically"}]}, "structure": {"cell": {"a": 8.039, "b": 10.951, "c": 5.881, "beta": 118.28}, "sites": [["Mn", "4e", 0, 0.0815, 0.25], ["Se", "8f", 0.1492, 0.3577, 0.1217], ["O", "4e", 0, 0.4203, 0.25], ["O", "8f", 0.154, 0.0663, 0.6712], ["O", "8f", 0.1901, 0.2146, 0.2282]], "relaxed_in": "r²SCAN+U (U = 1.7 eV on Mn)", "starting_structure": "a calculated one from the Materials Project"}, "ground_state": {"method": "r²SCAN+U", "program": "dft", "energy_above_hull_meV_per_atom": 0, "magnetic_order": "antiferromagnetic"}, "notes_on_the_results": {"notes": ["The Born charges, as means over directions and each element's atoms, are 2.67 for Mn, 2.88 for Se and −1.69 for O. A line's dipole needn't follow from the mean Born charges, since their principal values run from 1.72 to 3.83 for Se and from −4.25 to −0.66 for O."]}, "run_times": {"this_property": ["r²SCAN+U finite-difference Γ-point phonons with their ground state (32 atoms, 40 k-points, spin-polarised): 38 min on 16 vCPUs (AMD EPYC).", "r²SCAN+U single point with Berry-phase polarisation, 25 runs (32 atoms, 60 k-points, spin-polarised): 3.2 to 6.6 min each on 16 vCPUs (AMD EPYC), summing to 2.0 h.", "HSE06 single point (32 atoms, 12 k-points, spin-polarised): 51 s on 16 vCPUs (AMD EPYC).", "HSE06 DFPT permittivity and Born charges with their ground state (32 atoms, 12 k-points, spin-polarised): 25 min on 32 vCPUs (AMD EPYC).", "Together these used 56 vCPU-hours."]}}